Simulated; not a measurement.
{"formula": "K2TiO3", "space_group": "Cmcm", "property": "Seebeck coefficient against doping and temperature", "of": {"carriers": "holes"}, "method": {"name": "Boltzmann equation at a constant relaxation time, on HSE06's bands with spin–orbit coupling, as our own script fitted them to its levels and r²SCAN's", "program": "The DFT code and BoltzTraP2 26.3.1", "known_error": "In our only tests with gaps over 1 eV in r²SCAN, on three oxides and TiCoSb, whose gaps reach 2.2 eV, it fell short of all 14 measured coefficients, typically by a third."}, "notes": ["BoltzTraP2 interpolated the bands from 131 k-points that symmetry leaves distinct, and misses further points near the edges by about 1 meV.", "Each mass is that of one parabolic band with as many holes and the same conductivity or Seebeck coefficient.", "While one sign of carrier conducts, the coefficient depends on how the relaxation time changes with energy, and not on its length. The second set of values has scattering in proportion to the density of states, which in doped crystals missed measurements by more, nearly always falling short, and sometimes had the wrong sign.", "Doping only moves the Fermi level in the static crystal's bands, which is crude at 10²¹ per cm³. Phonon drag and polarons are left out, and whether the crystal can be so doped or so heated isn't calculated.", "The remaining notes are on the crystal's structure and ground state.", "In a wide-gap oxide of Ti, V, Nb, Ta, Mo or W, the gap in r²SCAN is typically 0 to 15% below the measured edge of absorption, by our tests."], "caution": "Some of these results are doubtful; see the notes after them.", "values": {"net_doping_per_cm3": [1e+18, 1e+19, 1e+20, 1e+21], "seebeck_coefficient_microvolt_per_K": {"300 K": [670, 472, 278, 126], "600 K": [778, 580, 383, 198], "900 K": [824, 626, 428, 234]}, "seebeck_coefficient_with_scattering_by_density_of_states_microvolt_per_K": {"300 K": [604, 406, 212, 43], "600 K": [709, 511, 315, 140], "900 K": [773, 575, 378, 191]}, "seebeck_coefficient_by_axis_microvolt_per_K": {"a": {"300 K": [694, 498, 314, 175], "600 K": [821, 623, 426, 234], "900 K": [863, 665, 467, 270]}, "b": {"300 K": [644, 446, 250, 76], "600 K": [729, 530, 333, 145], "900 K": [779, 581, 383, 190]}, "c": {"300 K": [679, 482, 289, 139], "600 K": [791, 593, 396, 208], "900 K": [832, 634, 436, 240]}}, "conductivity_over_relaxation_time_1e18_per_ohm_m_s": {"300 K": [0.014, 0.14, 1.4, 11], "600 K": [0.01, 0.1, 1.0, 9.1], "900 K": [0.0083, 0.083, 0.83, 7.8]}, "conductivity_over_relaxation_time_by_axis_1e18_per_ohm_m_s": {"a": {"300 K": [0.00047, 0.0047, 0.045, 0.49], "600 K": [0.00047, 0.0047, 0.048, 0.48], "900 K": [0.00047, 0.0047, 0.047, 0.47]}, "b": {"300 K": [0.012, 0.12, 1.2, 7.3], "600 K": [0.0063, 0.063, 0.61, 4.8], "900 K": [0.0041, 0.041, 0.4, 3.5]}, "c": {"300 K": [0.029, 0.29, 2.9, 25], "600 K": [0.024, 0.24, 2.3, 22], "900 K": [0.02, 0.2, 2.0, 19]}}, "fermi_level_below_the_valence_band_top_eV": {"300 K": [-0.14, -0.08, -0.02, 0.07], "600 K": [-0.34, -0.22, -0.1, 0.03], "900 K": [-0.57, -0.39, -0.21, -0.02]}, "conductivity_mass_in_electron_masses": {"300 K": [2.0, 2.0, 2.1, 2.6], "600 K": [2.8, 2.8, 2.8, 3.1], "900 K": [3.4, 3.4, 3.4, 3.6]}, "seebeck_mass_in_electron_masses": {"300 K": [3.9, 3.9, 4.0, 4.8], "600 K": [4.5, 4.5, 4.6, 4.7], "900 K": [4.3, 4.3, 4.3, 4.3]}, "highest_power_factor_over_relaxation_time_1e10_W_per_m_K2_s": {"300 K": 17, "600 K": 36, "900 K": 43}, "doping_at_that_power_factor_per_cm3": {"300 K": 1e+21, "600 K": 1e+21, "900 K": 1e+21}, "seebeck_coefficient_at_that_power_factor_microvolt_per_K": {"300 K": 126, "600 K": 198, "900 K": 234}, "gap_of_these_bands_eV": 5.19}, "structure": {"cell": {"a": 10.029, "b": 6.955, "c": 5.446}, "sites": [["K", "8g", 0.1624, 0.1482, 0.25], ["Ti", "4c", 0, 0.5852, 0.25], ["O", "4c", 0, 0.8379, 0.25], ["O", "8e", 0.3737, 0, 0]], "relaxed_in": "r²SCAN", "starting_structure": "a calculated one from the Materials Project"}, "ground_state": {"method": "r²SCAN", "program": "dft", "energy_above_hull_meV_per_atom": 0, "magnetic_order": "none"}, "notes_on_the_results": {"notes": ["The bands are r²SCAN's, corrected by a fit to HSE06's own levels at 39 k-points. Near the edges the fit misses a point that is left out of it by about 2 meV, on average.", "The bands have a gap of 5.19 eV, against a gap of 3.98 eV in r²SCAN with spin–orbit coupling.", "Within 0.3 eV of their top, the valence bands have maxima at the zone-boundary point k = (1, 0, 0) (one valley) and at the zone-boundary point k = (1, 0, 0) (one valley, 0.08 eV lower). Here k is in the reciprocal axes of the conventional cell. Valleys with a barrier of under 15 meV between them count as one.", "The values without an axis are for grains of all orientations side by side. It can conduct under 5% as well along a as it does at best, so the coefficient there is of little use.", "The highest power factor is sought among the dopings of 10¹⁷ to 10²¹ per cm³ that give the coefficient the carriers' own sign, and leave the Fermi level within 0.5 eV of the gap. At 300, 600 and 900 K it is still rising at one of those limits."]}, "run_times": {"this_property": ["r²SCAN+SOC single point with band energies, 4 runs (12 atoms, 75 k-points): from 9 s (bands at 8 k-points) to 23 s (bands at 110 k-points) on 16 vCPUs, summing to 56 s.", "Gaussian-process model of a hybrid's correction to the bands, 3 runs: 1 to 2 s each on 4 vCPUs (AMD EPYC), summing to 5 s.", "HSE06+SOC single point with band energies, 2 runs (12 atoms, 3×3×3 k-mesh, light settings): 53 s (bands at 18 k-points) and 56 s (bands at 13 k-points) on 16 vCPUs (AMD EPYC).", "BoltzTraP2, band interpolation and Boltzmann transport (12 atoms, 11 bands, 131 irreducible k-points): 6 s on 4 vCPUs (AMD EPYC).", "BoltzTraP2, band interpolation and search for valleys (12 atoms, 11 bands, 131 irreducible k-points): 2 s on 4 vCPUs (AMD EPYC).", "Together these used 45 vCPU-minutes."]}}